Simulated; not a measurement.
{"material": "amorphous SiO₂/largely crystalline HfO₂ with an oxide layer of 75% P and 25% La", "family": "dipole layers between amorphous silica and largely crystalline hafnia", "design": {"dopant": "La", "codopant": "P", "share": 75}, "added_cations_1e14_per_cm2": {"La": 1.81, "P": 5.44}, "method": "Learned potentials made this structure. NEP89 quenched the two films, and PET-MAD relaxed them, and then, with every mass set to 25 u, melted the middle of the stack at 5000 K, held it at 3200 K for 4.5 ps, cooled it to 1400 K in 9 ps and then to 100 K, and relaxed it. r²SCAN at 500 eV (PAW, Γ point, dipole correction) then relaxed it for up to 12 steps, towards 0.12 eV/Å. Atoms tagged 0 stayed where the potentials put them, and those tagged 2 moved as one body. The undoped stacks' and crystalline oxides' values were calculated beforehand in the DFT code, with the same PAW files. A threshold shift is the vacuum step of a blank, which is the same stack with a layer of HfO₂, less this stack's. In trials with P alone, no chain of bonds joined the silica to the hafnia in 3 of 16 cells. The shift of such a cell is that of two separate faces with the oxide between them, and not of a bonded gate stack.", "check_against_measurements": "This method missed its check: for six elements, differences between mean shifts were 0.32 V off, where 0.25 was allowed and predicting no change gives 0.44. That supports a large change's direction, and not its size. The other quantities are unchecked. No measured shift was compared for P.", "limits": "There is no silicon channel, gate metal or fixed charge, and the layer was put at the interface by hand. The potentials have no explicit long-range electrostatics. PET-MAD's energies favour large dipoles more than r²SCAN's do, so it probably exaggerates differences between layers. The slab's free faces can set its gap. The melt's height is fixed by an assumed volume for each oxide, which the added thickness mostly repeats.", "note": "This is one small glass. Its step scatters from glass to glass by 0.6 to 1.2 V, depending on the layer, so only the mean of many is a prediction. A state's shares are as the DFT code divides it among the atoms, and another division would give other shares.", "zero_of_the_shifts": "The blank only adds HfO₂ to HfO₂, which should shift nothing, yet its vacuum step lies 0.26 ± 0.05 V from that of the stack with no layer, for an unknown cause. So the zero of these shifts is unsure by about that much, and those from the blank were mostly more negative than the measured ones.", "threshold_shift_of_all_cells_V": {"mean": -0.51, "standard_error": 0.103, "cells": 127, "mean_from_the_stack_with_no_layer": -0.246}, "r2SCAN": {"vacuum_step_hafnia_less_silica_eV": -1.246, "slab_gap_eV": 4.311, "highest_filled_state_shares": {"Si": 0.0, "O": 0.94, "Hf": 0.06, "P": 0.0, "La": 0.0}, "lowest_empty_state_shares": {"Si": 0.0, "O": 0.39, "Hf": 0.6, "P": 0.0, "La": 0.0}, "threshold_shift_V": -0.537, "largest_force_left_eV_per_angstrom": 0.055, "dopants": {"La": {"effective_coordination_number": 5.59, "oxygen_bond_angstrom": 2.432, "share_of_its_oxygens_on_Si": 0.22, "share_of_its_oxygens_on_Hf": 0.44}, "P": {"effective_coordination_number": 3.93, "oxygen_bond_angstrom": 1.536, "share_of_its_oxygens_on_Si": 0.22, "share_of_its_oxygens_on_Hf": 0.57}}, "Si_O_Si_bridges": 44, "oxygens_on_one_Si": 8, "O_O_bonds": 0}, "structure_from_the_learned_potentials": {"cell_angstrom": [10.5, 10.5, 30.0], "elements": "Si Si Si O O Si O Si O O O O O Si O Si O Si O O O Si O O Si O O O O O Si Si Si O Si Si O Si O O O O Si O Si O O O O O Si Si O O O Si Si O O O Si O O Si O O O O O O O O O O Hf O Hf Hf Hf O O Hf O O O O O O Hf Hf O Hf Hf O O Hf Hf O O Hf Hf Hf O O O Hf O Hf O Hf Hf O O O O O Hf O O Hf O O O O O O O O O O Hf O O O O O Hf O O Hf O O O Hf O O P P O O O P La O O P P La P O O O O O O O O O O O", "tags": "01111111100001010101110111110010001100111110011111000000000100001001011121112222112112211221212212122121211122121112112211112121121122212122222111111111111111111111111111", "positions_angstrom": [[6.223, 4.49, 6.491], [6.431, 4.243, 9.608], [8.718, 2.45, 10.361], [1.917, 1.626, 11.425], [9.653, 1.662, 11.445], [1.762, 5.769, 10.068], [1.267, 4.796, 8.914], [0.596, 7.82, 12.902], [9.518, 7.323, 12.791], [4.187, 0.811, 5.84], [7.568, 8.087, 5.942], [6.368, 3.982, 8.019], [7.666, 4.291, 5.743], [5.274, 7.046, 12.373], [9.73, 7.758, 7.423], [3.509, 1.434, 11.754], [4.166, 2.169, 8.035], [0.544, 1.888, 12.299], [9.373, 4.705, 7.678], [0.536, 3.209, 13.187], [3.777, 0.352, 12.981], [4.822, 9.665, 13.466], [4.89, 8.663, 6.296], [1.372, 6.522, 13.377], [8.119, 7.93, 12.28], [7.145, 5.677, 9.752], [7.902, 7.896, 10.681], [7.374, 0.376, 10.731], [3.679, 10.112, 8.134], [10.27, 10.38, 7.151], [7.6, 0.283, 9.104], [9.988, 9.17, 8.165], [6.169, 7.696, 6.751], [6.127, 0.39, 8.316], [6.69, 7.213, 9.832], [4.061, 4.414, 11.56], [9.416, 6.224, 5.394], [9.2, 7.764, 5.889], [9.72, 3.693, 10.091], [2.557, 4.901, 11.176], [4.313, 8.142, 13.113], [0.409, 6.691, 10.385], [1.299, 8.079, 10.094], [8.571, 9.499, 8.842], [10.389, 3.931, 8.69], [5.368, 7.347, 10.772], [8.535, 1.606, 8.954], [7.254, 3.16, 10.524], [2.623, 7.162, 9.731], [5.958, 9.848, 12.297], [9.216, 4.729, 6.047], [3.746, 9.859, 6.514], [6.428, 7.874, 8.375], [5.076, 3.48, 5.886], [2.205, 9.547, 5.974], [0.645, 10.102, 5.818], [0.906, 2.618, 6.148], [0.977, 9.071, 8.785], [0.717, 1.18, 5.346], [4.929, 4.319, 10.197], [3.995, 2.358, 6.414], [5.842, 6.102, 6.453], [2.51, 2.918, 6.022], [4.596, 0.791, 8.797], [4.296, 0.944, 10.388], [0.59, 2.769, 7.768], [10.373, 3.712, 5.472], [1.15, 8.716, 11.608], [10.183, 8.895, 5.123], [6.822, 7.206, 12.958], [7.364, 1.347, 13.112], [4.718, 5.527, 12.567], [9.668, 4.655, 23.055], [6.118, 1.052, 19.435], [9.84, 7.689, 20.748], [9.885, 3.246, 16.721], [0.919, 0.52, 23.348], [6.168, 8.429, 24.445], [2.664, 3.182, 24.447], [6.168, 9.903, 23.056], [4.277, 3.41, 21.019], [9.711, 2.266, 20.811], [6.168, 1.93, 22.862], [9.259, 1.369, 19.088], [4.444, 6.131, 21.293], [4.416, 1.886, 24.82], [0.918, 1.891, 24.82], [4.365, 0.805, 21.259], [5.916, 2.372, 20.884], [9.668, 3.184, 24.448], [2.669, 9.905, 23.062], [7.793, 10.24, 19.561], [6.165, 3.181, 24.447], [7.802, 8.406, 20.874], [0.918, 7.139, 24.821], [9.671, 8.433, 24.449], [0.944, 10.127, 19.264], [2.668, 1.933, 22.862], [4.779, 10.497, 17.315], [4.418, 0.519, 23.347], [4.416, 5.767, 23.341], [4.473, 10.236, 19.469], [6.171, 7.179, 22.858], [3.086, 1.343, 19.107], [7.914, 1.886, 24.819], [9.518, 1.368, 17.052], [7.893, 3.344, 21.474], [2.648, 2.418, 20.719], [7.919, 7.136, 24.814], [0.917, 5.772, 23.345], [6.01, 7.462, 20.67], [0.914, 4.333, 24.874], [9.618, 6.884, 18.869], [1.272, 8.554, 20.58], [4.285, 8.588, 20.682], [4.416, 4.327, 24.868], [2.911, 0.722, 17.073], [0.914, 6.136, 21.099], [9.674, 1.935, 22.864], [2.669, 8.431, 24.447], [9.644, 9.433, 19.76], [9.052, 4.144, 19.579], [0.626, 8.844, 14.218], [7.999, 0.792, 21.273], [7.916, 4.328, 24.87], [7.761, 5.823, 21.013], [9.67, 9.905, 23.061], [7.765, 0.109, 17.36], [0.862, 3.347, 20.478], [6.167, 4.652, 23.055], [2.743, 7.105, 20.734], [0.886, 0.833, 21.025], [4.419, 7.134, 24.814], [2.667, 7.182, 22.86], [9.679, 7.185, 22.861], [8.156, 7.965, 17.03], [7.917, 5.767, 23.343], [6.175, 9.018, 18.98], [2.665, 4.655, 23.059], [7.918, 0.517, 23.348], [4.42, 9.576, 24.872], [7.917, 9.577, 24.873], [0.92, 9.581, 24.877], [6.295, 9.262, 16.785], [0.626, 0.558, 13.256], [4.476, 5.029, 17.251], [3.227, 4.032, 17.282], [0.696, 10.336, 14.594], [0.074, 8.768, 17.5], [2.122, 4.688, 16.434], [9.99, 0.268, 15.401], [7.286, 0.15, 12.287], [0.425, 4.771, 18.378], [3.276, 6.685, 18.712], [2.706, 9.568, 18.42], [4.62, 6.475, 17.974], [9.601, 7.6, 17.4], [0.533, 4.896, 14.649], [7.766, 4.42, 20.348], [2.699, 3.934, 18.706], [4.022, 2.922, 12.21], [5.773, 6.373, 18.96], [0.915, 0.966, 17.655], [10.154, 6.428, 16.541], [5.536, 9.664, 14.913], [8.328, 9.531, 12.656], [6.522, 3.994, 19.614], [3.602, 2.677, 16.694], [4.975, 7.507, 16.918], [2.023, 0.103, 15.316]]}, "structure_after_r2SCAN": {"cell_angstrom": [10.5, 10.5, 30.0], "elements": "Si Si Si O O Si O Si O O O O O Si O Si O Si O O O Si O O Si O O O O O Si Si Si O Si Si O Si O O O O Si O Si O O O O O Si Si O O O Si Si O O O Si O O Si O O O O O O O O O O Hf O Hf Hf Hf O O Hf O O O O O O Hf Hf O Hf Hf O O Hf Hf O O Hf Hf Hf O O O Hf O Hf O Hf Hf O O O O O Hf O O Hf O O O O O O O O O O Hf O O O O O Hf O O Hf O O O Hf O O P P O O O P La O O P P La P O O O O O O O O O O O", "tags": "01111111100001010101110111110010001100111110011111000000000100001001011121112222112112211221212212122121211122121112112211112121121122212122222111111111111111111111111111", "positions_angstrom": [[6.223, 4.49, 6.491], [6.344, 4.26, 9.603], [8.622, 2.486, 10.286], [1.753, 1.751, 11.291], [9.491, 1.66, 11.366], [1.691, 5.787, 10.075], [1.255, 4.805, 8.904], [0.376, 7.859, 12.905], [9.303, 7.304, 12.775], [4.187, 0.811, 5.84], [7.568, 8.087, 5.942], [6.368, 3.982, 8.019], [7.666, 4.291, 5.743], [5.102, 7.056, 12.312], [9.73, 7.758, 7.423], [3.328, 1.493, 11.647], [4.166, 2.169, 8.035], [0.381, 1.944, 12.186], [9.373, 4.705, 7.678], [0.298, 3.25, 13.082], [3.477, 0.351, 12.815], [4.536, 9.696, 13.27], [4.89, 8.663, 6.296], [1.129, 6.567, 13.398], [7.919, 7.971, 12.3], [7.073, 5.682, 9.786], [7.765, 7.947, 10.699], [7.294, 0.345, 10.69], [3.679, 10.112, 8.134], [10.27, 10.38, 7.151], [7.586, 0.273, 9.088], [9.988, 9.17, 8.165], [6.169, 7.696, 6.751], [6.127, 0.39, 8.316], [6.608, 7.215, 9.833], [3.961, 4.417, 11.537], [9.416, 6.224, 5.394], [9.2, 7.764, 5.889], [9.66, 3.711, 10.064], [2.457, 4.91, 11.184], [4.083, 8.155, 12.948], [0.313, 6.69, 10.332], [1.214, 8.083, 10.115], [8.571, 9.499, 8.842], [10.389, 3.931, 8.69], [5.25, 7.331, 10.712], [8.465, 1.625, 8.9], [7.164, 3.168, 10.498], [2.558, 7.184, 9.802], [5.733, 9.891, 12.16], [9.216, 4.729, 6.047], [3.746, 9.859, 6.514], [6.428, 7.874, 8.375], [5.076, 3.48, 5.886], [2.205, 9.547, 5.974], [0.645, 10.102, 5.818], [0.906, 2.618, 6.148], [0.977, 9.071, 8.785], [0.717, 1.18, 5.346], [4.834, 4.33, 10.169], [3.995, 2.358, 6.414], [5.842, 6.102, 6.453], [2.51, 2.918, 6.022], [4.596, 0.791, 8.797], [4.207, 0.99, 10.353], [0.59, 2.769, 7.768], [10.373, 3.712, 5.472], [0.964, 8.723, 11.605], [10.183, 8.895, 5.123], [6.619, 7.244, 12.956], [7.109, 1.401, 13.01], [4.621, 5.523, 12.538], [8.983, 4.913, 22.788], [5.484, 1.294, 19.194], [9.172, 7.933, 20.498], [9.289, 3.447, 16.416], [0.234, 0.778, 23.081], [5.483, 8.686, 24.178], [1.979, 3.44, 24.181], [5.483, 10.16, 22.789], [3.607, 3.675, 20.804], [9.048, 2.52, 20.542], [5.483, 2.188, 22.596], [8.685, 1.584, 18.815], [3.76, 6.389, 21.028], [3.731, 2.143, 24.554], [0.233, 2.148, 24.554], [3.698, 1.067, 21.007], [5.238, 2.633, 20.621], [8.983, 3.442, 24.181], [1.984, 10.163, 22.795], [7.159, 10.495, 19.318], [5.48, 3.438, 24.18], [7.146, 8.65, 20.654], [0.233, 7.396, 24.554], [8.986, 8.691, 24.182], [0.261, 10.375, 19.01], [1.983, 2.19, 22.595], [4.181, 10.713, 17.079], [3.733, 0.776, 23.08], [3.731, 6.025, 23.074], [3.836, 10.475, 19.244], [5.486, 7.436, 22.592], [2.549, 1.664, 18.853], [7.229, 2.143, 24.552], [8.947, 1.568, 16.763], [7.206, 3.606, 21.213], [1.994, 2.677, 20.459], [7.234, 7.393, 24.547], [0.232, 6.03, 23.078], [5.35, 7.705, 20.414], [0.229, 4.59, 24.607], [8.98, 7.12, 18.611], [0.597, 8.815, 20.341], [3.626, 8.833, 20.448], [3.731, 4.584, 24.602], [2.37, 1.013, 16.883], [0.238, 6.385, 20.82], [8.989, 2.192, 22.597], [1.984, 8.689, 24.18], [8.98, 9.649, 19.5], [8.365, 4.364, 19.298], [0.219, 8.933, 14.157], [7.363, 1.062, 21.009], [7.231, 4.586, 24.603], [7.081, 6.063, 20.72], [8.985, 10.163, 22.794], [7.188, 0.323, 17.131], [0.197, 3.605, 20.221], [5.482, 4.91, 22.788], [2.072, 7.374, 20.47], [0.225, 1.097, 20.757], [3.734, 7.391, 24.547], [1.982, 7.44, 22.594], [8.994, 7.442, 22.595], [7.509, 8.158, 16.782], [7.232, 6.025, 23.076], [5.542, 9.25, 18.778], [1.98, 4.912, 22.792], [7.233, 0.775, 23.081], [3.735, 9.833, 24.605], [7.232, 9.835, 24.606], [0.235, 9.838, 24.611], [5.734, 9.453, 16.61], [0.448, 0.568, 13.059], [3.798, 5.311, 16.965], [2.565, 4.301, 17.018], [0.306, 10.444, 14.439], [-0.594, 9.016, 17.231], [1.43, 4.92, 16.191], [9.564, 0.489, 15.11], [7.073, 0.174, 12.231], [-0.228, 5.022, 18.147], [2.589, 6.956, 18.442], [2.077, 9.862, 18.262], [3.934, 6.743, 17.711], [8.964, 7.824, 17.144], [-0.18, 5.008, 14.425], [7.083, 4.657, 20.067], [2.05, 4.201, 18.447], [3.906, 2.927, 12.172], [5.081, 6.62, 18.702], [0.33, 1.222, 17.411], [9.509, 6.654, 16.289], [5.187, 9.784, 14.72], [8.083, 9.562, 12.708], [5.845, 4.233, 19.33], [2.985, 2.966, 16.425], [4.307, 7.773, 16.668], [1.597, 0.207, 15.199]]}, "run_times": ["melt and quench of 2 cells with the learned potential PET-MAD, 64 runs (170 atoms): 2,454 to 5,757 s each on 4 vCPUs (AMD EPYC, Intel Xeon).", "r²SCAN relaxation, 128 runs (170 atoms): 108 to 1,222 s each on 16 vCPUs (AMD EPYC, Intel Xeon).", "HSE06 single point, 4 runs (170 atoms): 408 to 921 s each on 16 vCPUs (AMD EPYC, Intel Xeon)."]}